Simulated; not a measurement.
{"formula": "La5Ir2Au2", "space_group": "Cmce", "property": "orbital make-up of the electronic states", "method": {"name": "r²SCAN, with Löwdin's projections of the states", "program": "our DFT code", "known_error": "In our tests on 61 crystals, our DFT code and VASP agreed within 0.05 eV on a centre and 1 point on a share nine times in ten, but another choice of orbitals often changes a share by 10 to 60% of itself, and typically moves a centre by 0.1 eV, or by 0.3 for an early metal's d and 0.7 for a metal's p."}, "notes": ["Our DFT code projects the states on free atoms' orbitals, made orthogonal by Löwdin's method, and our own script averages over energy, so counts and shares are approximate.", "A shell's centre is the mean energy of the middle 80% of its filled states, over all its element's atoms, and its marks are the means around their 10% and 90% points. Its count includes its share of the bonds, so a formally empty shell has one too.", "Energies are from the Fermi level, and states are counted down to −12 eV, or −17 for La 5d. A shell may have gaps between its marks, so its centre is a mean and needn't be a level. Weight in a distant band can pull a mark far out, and the centre too.", "Densities of states are of both spins, and are converged to about 5%, except beside narrow peaks and in dips. Those at the Fermi level are averaged over about 0.1 eV, so beside a steep edge they take in its tail.", "The rest of the states lies in shells that aren't named, such as most elements' outer s, or in no orbital, as between the atoms. Most metals' empty p shells aren't projected on, so their neighbours' counts and shares take in part of that weight.", "The d shell of La is wide enough to take in part of the neighbours' states, so its weight in the filled states and at the Fermi level can be too high.", "The f shell of La is empty in the free atom, so its count is mixed in from other states, and its weight in the filled states and at the Fermi level depends much on the projection.", "These states are calculated without spin–orbit coupling, which would split Au 5d and Ir 5d."], "values": {"filled_shells": {"La 5d": {"electrons_per_atom": 2.2, "centre_eV": -2.35, "lower_mark_eV": -4.9, "upper_mark_eV": -0.3}, "La 4f": {"electrons_per_atom": 0.2, "centre_eV": -2.1, "lower_mark_eV": -4.4, "upper_mark_eV": -0.2}, "Ir 5d": {"electrons_per_atom": 8.0, "centre_eV": -2.63, "lower_mark_eV": -3.4, "upper_mark_eV": -1.8}, "Au 5d": {"electrons_per_atom": 9.6, "centre_eV": -5.02, "lower_mark_eV": -5.3, "upper_mark_eV": -4.6}}, "states_at_the_fermi_level_per_eV_per_atom": 0.97, "mean_states_per_eV_per_atom_in_ranges_from_the_fermi_level": {"−1.5 to 0 eV": 0.52, "−0.3 to 0 eV": 0.7, "0 to 0.3 eV": 1.06, "0 to 1.5 eV": 1.15}, "shares_at_the_fermi_level_percent": {"La 5d": 67, "La 4f": 7, "Ir 5d": 5, "Au 5d": 2, "the rest": 19}, "states_at_the_fermi_level_per_eV_per_atom_of_its_element": {"La 5d": 1.16, "La 4f": 0.12, "Ir 5d": 0.22, "Au 5d": 0.083}}, "structure": {"cell": {"a": 15.47, "b": 7.895, "c": 8.049}, "sites": [["La", "4a", 0, 0, 0], ["La", "16g", 0.1269, 0.1691, 0.3308], ["Ir", "8f", 0, 0.1342, 0.6315], ["Au", "8d", 0.208, 0, 0]], "relaxed_in": "r²SCAN", "starting_structure": "a calculated one from the Alexandria database"}, "ground_state": {"method": "r²SCAN", "program": "our DFT code", "energy_above_hull_meV_per_atom": 39, "magnetic_order": "none"}, "notes_on_the_results": {"notes": ["Within 1.5 eV of the Fermi level the density of states, per eV and atom and averaged over about 0.1 eV, is highest (1.42) at the upper end of that range. Unaveraged, it is under 0.002, as in a gap or a very light band, from about −1.58 to −1.28 eV."]}, "run_times": {"this_property": ["Our DFT code, r²SCAN single point with density of states (18 atoms, 5×5×5 k-mesh, 800-point k-mesh for the density of states): 4.9 min on 16 vCPUs (Intel Xeon)."]}}